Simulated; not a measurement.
{"title": "On α-AlF₃(01-12) at its fivefold site, one Al atom takes 1 DME", "sort": "ligand addition", "process": "A model of a step in thermal atomic layer etching. Materials and reagents are varied systematically, so this pair needn't be a known or workable etch.", "surface": "α-AlF₃(01-12) at its fivefold site. The reacting atom is one of the top Al atoms, chosen for its low coordination. It starts with 5 F as neighbours, of which no F is terminal.", "notation": "Each energy is that of its equation's right side less the left, so it's negative where energy is released. What isn't in square brackets is a gas. DME is 1,2-dimethoxyethane.", "series": [{"series": "On fluorides and fluorinated surfaces, a metal atom takes 1 DME", "what_changes": "the surface", "here": "α-AlF₃(01-12) at its fivefold site"}, {"series": "On surfaces of AlF₃, a metal atom takes 1 DME", "what_changes": "the face or the site", "here": "α-AlF₃(01-12) at its fivefold site"}, {"series": "On α-AlF₃(01-12) at its fivefold site, one Al atom takes 1 of a neutral base", "what_changes": "the ligand", "here": "DME"}], "method": {"slab": "The slab was cut from the crystal, at r²SCAN+rVV10's lattice, as a stoichiometric and nonpolar one whose ending the learned potential PET-MAD chose. Both its sides were relaxed in r²SCAN+rVV10 before its lowest atoms were held. For this record DFT relaxed all but the 56 held atoms of the slab's 192 (Al₄₈F₁₄₄), in a periodic cell of 13.87 by 13.87 Å at 88° (1.92 nm²) that is 30 Å high.", "dft": "Plane-wave PAW DFT in our DFT code, with a cutoff of 570 eV (around which the plane waves fade out), the Γ point alone, Gaussian smearing of 0.02 eV and a dipole correction. Each gas is one molecule in a box, at the same cutoff. Structures were converged on r²SCAN+rVV10's own forces, to 0.03 eV/Å unless a doubt says otherwise, by our optimiser, in which a learned potential only chooses the next point. Each energy is then a single point with a search for lower electronic states, magnetic ones included. The values in HSE06-D3(BJ), rev-vdW-DF2, RPBE and ωB97M-V are such single points on r²SCAN+rVV10's structures, and not those methods' own minima or saddles. RPBE has no dispersion term, so can put a state that dispersion binds, as it does a large adsorbed molecule, far too high.", "search": "Each changed surface was searched with the potential PET-MAD-S 1.6, learned from r²SCAN without spin, with D3(BJ) added, in 384 to 576 relaxations from random starts, short hot dynamics, ligands placed anew and hops of anions. Only forms in which every ligand is whole and bonded to the reacting atom, and no other metal atom has moved by over 1.6 Å, were counted. Those counts include a deeper search, from new starts and with more moves of anions, for the surface without its Al atom and 3 F. The vacancy was also searched without the limit on moves. More starts were then made from these states' forms and their relatives' (with other ligands, or more or fewer, on this slab or a like one), and most were first relaxed and ranked with a second learned potential. Such a start led DFT to the given form of [the surface without its Al atom and 3 F, with its other metal atoms free to change sites]. This record's counts and times leave out that ranking, and the starts that weren't kept. Molecules' shapes and spins were searched with the learned potential OrbMol-v2. DFT relaxed the lowest one or few of each, and its own lowest is given. A lower form may exist.", "crystal": "The bulk crystal is AlF₃ in the space group R-3c, relaxed in r²SCAN+rVV10, with a 5×5×5 mesh of k-points."}, "known_errors": ["This sort of step hasn't been checked against measurements on surfaces.", "A search with twice the effort and another seed led DFT to a form of one of the changed surfaces over 0.1 eV lower in 11 of 46 repeated cases (by up to 1.33 eV). Those repeats were made without any deeper search. On halides, slabs with 1.5 to 2.1 times the atoms changed 12 cases' energies by 0.076 eV on average (2.1% of their mean size), and by at most 0.22. VASP, on the same structures and where it found the same total moments, changed 26 cases' energies by 0.035 eV on average (1.3% of their mean size), and by at most 0.18. A finer k-mesh changed 24 cases' energies by 0.007 eV on average (0.2% of their mean size), and by at most 0.08.", "With two or more ligands on the atom, one search alone can miss a far lower form. ", "Molecules and crystals passed our check of the changes between like cases, against measured or tabulated enthalpies, which include the vibrations that these energies lack. r²SCAN+rVV10's mean errors, with their shares of the enthalpies' mean size, were 0.17 eV (5%) for 19 sublimations of halides, 0.10 eV (9%) for 13 gaseous dimers and adducts, 0.31 eV (33%) for 9 gas reactions that each exchange two to four F for Cl (half of it from InF₃ alone) and 0.33 eV (35%) for 4 reactions that form gaseous acetylacetonates. In the first two groups its values mostly lie above the enthalpies. On r²SCAN+rVV10's structures the four shares were 4, 8, 50 and 52% in HSE06-D3(BJ); 11, 10, 39 and 46% in rev-vdW-DF2; 43, 42, 41 and 53% in RPBE; 4, 5, 35 and 24% in ωB97M-V.", "Energies are electronic ones, extrapolated to no smearing, with no zero-point, thermal or entropy terms and no spin–orbit coupling. They hold for this slab and coverage, and the slab's size wasn't varied for this case.", "These are differences between minima. No barrier was calculated, nor any decomposition of the ligands, and each gas is the one written molecule, though some would condense or form larger ones."], "values": [{"quantity": "energy to take up the last ligand", "definition": "[the starting surface] + DME → [the surface with 1 DME on its Al atom]", "eV": {"r²SCAN+rVV10": -2.75, "HSE06-D3(BJ)": -2.38, "rev-vdW-DF2": -2.25, "RPBE": -0.5, "ωB97M-V": -2.75}, "agreement": "The 4 methods with dispersion agree on the sign, and span 0.50 eV, or 18% of r²SCAN+rVV10's value. RPBE, without dispersion, has the same sign as r²SCAN+rVV10."}, {"quantity": "energy for the atom to leave with its ligands", "definition": "[the surface with 1 DME on its Al atom] → [the surface without its Al atom and 3 F] + AlF₃(DME)", "eV": {"r²SCAN+rVV10": 6.68, "HSE06-D3(BJ)": 6.04, "rev-vdW-DF2": 5.53, "RPBE": 2.83, "ωB97M-V": 6.5}, "agreement": "The 4 methods with dispersion agree on the sign, and span 1.15 eV, or 17% of r²SCAN+rVV10's value. RPBE, without dispersion, has the same sign as r²SCAN+rVV10."}, {"quantity": "energy for the atom to leave as its plain halide", "definition": "[the starting surface] → [the surface without its Al atom and 3 F] + AlF₃", "eV": {"r²SCAN+rVV10": 5.7, "HSE06-D3(BJ)": 5.23, "rev-vdW-DF2": 4.76, "RPBE": 3.24, "ωB97M-V": 5.46}, "agreement": "The 4 methods with dispersion agree on the sign, and span 0.94 eV, or 16% of r²SCAN+rVV10's value. RPBE, without dispersion, has the same sign as r²SCAN+rVV10."}, {"quantity": "energy of the whole removal from this site", "definition": "[the starting surface] + DME → [the surface without its Al atom and 3 F] + AlF₃(DME)", "eV": {"r²SCAN+rVV10": 3.92, "HSE06-D3(BJ)": 3.66, "rev-vdW-DF2": 3.27, "RPBE": 2.33, "ωB97M-V": 3.75}, "agreement": "The 4 methods with dispersion agree on the sign, and span 0.65 eV, or 17% of r²SCAN+rVV10's value. RPBE, without dispersion, has the same sign as r²SCAN+rVV10."}, {"quantity": "energy of the vacancy's healing", "definition": "[the surface without its Al atom and 3 F] → [the surface without its Al atom and 3 F, with its other metal atoms free to change sites]", "eV": {"r²SCAN+rVV10": -0.71, "HSE06-D3(BJ)": -0.54, "rev-vdW-DF2": -0.72, "RPBE": -0.78, "ωB97M-V": -0.74}, "agreement": "The 4 methods with dispersion agree on the sign, and span 0.20 eV, or 28% of r²SCAN+rVV10's value. RPBE, without dispersion, has the same sign as r²SCAN+rVV10."}, {"quantity": "energy of the whole removal from the bulk crystal", "definition": "[one Al atom's share of the bulk crystal] + DME → AlF₃(DME)", "eV": {"r²SCAN+rVV10": 1.66, "HSE06-D3(BJ)": 1.57, "rev-vdW-DF2": 1.35, "RPBE": 0.91, "ωB97M-V": 1.54}, "agreement": "The 4 methods with dispersion agree on the sign, and span 0.31 eV, or 19% of r²SCAN+rVV10's value. RPBE, without dispersion, has the same sign as r²SCAN+rVV10."}], "notes": ["With 1 DME, 1 of the surface's own F has gone to a new site, and that state's energy includes this, on which the methods can differ much.", "The energies of leaving and removal are to the vacancy at the atom's own site. Adding the energy of healing gives them once its neighbours have moved."], "states": {"about": "All of these are r²SCAN+rVV10's, unless a key names another method. An atom's number is its place in the cell, and a bonded neighbour is any atom within about 1.3 times the sum of the covalent radii. A slab's gap and edges are those of the whole thin slab at its k-points, surface states and underside included, so they aren't the material's own. Where a molecule has no bound empty level, its LUMO is a state of its box. The dipole is the whole cell's, and is positive where its positive end is on top. Numbers differ from state to state. Positions are those of the reacting atom, its ligands and their bonded neighbours, or of the atoms around a vacancy, with the vacuum along +z.", "each": [{"state": "the starting surface", "formula": "Al₄₈F₁₄₄", "bonded_neighbours_Å": {"Al16": "F102 1.73, F103 1.75, F101 1.76, F100 1.76, F104 1.76"}, "bonds_that_tie_it_to_the_surface_Å": {"Al16": [1.73, 1.75, 1.76, 1.76, 1.76]}, "bader_charges_e": {"Al16": 2.66}, "gap_eV": {"r²SCAN+rVV10": 6.76, "HSE06-D3(BJ)": 8.2}, "band_edges_from_the_vacuum_eV": {"r²SCAN+rVV10": {"highest_filled": -10.18, "lowest_empty": -3.42}, "HSE06-D3(BJ)": {"highest_filled": -11.37, "lowest_empty": -3.17}}, "dipole_e_Å": 0.0, "positions_Å": "Al16 10.92 3.88 14.53; F100 12.66 4.09 14.42; F101 10.80 5.52 15.13; F102 10.51 4.20 12.88; F103 9.29 3.56 15.10; F104 11.20 2.14 14.41"}, {"state": "the surface with 1 DME on its Al atom", "formula": "Al₄₈C₄H₁₀O₂F₁₄₄", "other_starts_relaxed_by_dft_lie_higher_by_eV": [0.14, 0.22, 0.81], "bonded_neighbours_Å": {"Al16": "F103 1.76, F101 1.78, F100 1.78, F104 1.81, F102 1.81, O197 1.98"}, "bonds_that_tie_it_to_the_surface_Å": {"Al16": [1.76, 1.78, 1.78, 1.81, 1.81]}, "ligands'_bonds_to_metal_atoms_Å": ["DME: O193–Al18 1.90, O197–Al16 1.98"], "rise_from_its_starting_place_Å": 0.24, "bader_charges_e": {"Al16": 2.66, "O193": -1.23, "O197": -1.2, "sum over the ligands": 0.09}, "gap_eV": {"r²SCAN+rVV10": 6.37, "HSE06-D3(BJ)": 7.7}, "band_edges_from_the_vacuum_eV": {"r²SCAN+rVV10": {"highest_filled": -8.39, "lowest_empty": -2.02}, "HSE06-D3(BJ)": {"highest_filled": -9.46, "lowest_empty": -1.76}}, "dipole_e_Å": 1.53, "positions_Å": "Al16 10.97 3.88 14.77; Al18 10.85 0.37 14.79; F100 12.71 4.14 14.52; F101 10.72 5.62 15.03; F102 10.65 4.10 13.00; F103 9.25 3.57 14.99; F104 11.25 2.10 14.56; O193 10.69 0.69 16.65; C194 11.00 -0.32 17.64; C195 9.80 1.73 17.16; C196 10.52 2.91 17.71; O197 11.23 3.72 16.73; C198 11.74 4.89 17.44; H199 11.81 -0.93 17.25; H200 11.32 0.17 18.55; H201 10.10 -0.92 17.81; H202 9.12 1.98 16.37; H203 9.19 1.29 17.95; H204 9.77 3.55 18.17; H205 11.26 2.62 18.46; H206 10.90 5.51 17.73; H207 12.31 4.54 18.29; H208 12.40 5.42 16.77"}, {"state": "DME", "formula": "C₄H₁₀O₂", "bader_charges_e": {"O5": -1.12}}, {"state": "the surface without its Al atom and 3 F", "formula": "Al₄₇F₁₄₁", "other_starts_relaxed_by_dft_lie_higher_by_eV": [0.11, 0.18, 0.31], "bonded_neighbours_Å": {"F100": "Al14 1.70", "F101": "Al17 1.64", "Al35": "F176 1.64, F146 1.74, F91 1.78, F103 1.85, F141 1.87", "Al15": "F174 1.64, F98 1.77, F97 1.80, F99 1.82, F137 1.84", "Al17": "F101 1.64, F60 1.76, F114 1.81, F64 1.83, F102 1.83", "Al44": "F179 1.64, F171 1.72, F166 1.77, F167 1.85, F172 1.88", "F99": "Al43 1.78, Al15 1.82", "Al43": "F170 1.73, F168 1.75, F172 1.76, F169 1.77, F99 1.78"}, "gap_eV": {"r²SCAN+rVV10": 6.02, "HSE06-D3(BJ)": 7.42}, "dipole_e_Å": 0.46, "positions_Å": "Al15 11.12 7.30 14.75; Al17 10.87 0.34 14.80; Al35 7.53 3.87 14.70; Al43 14.56 7.33 14.50; Al44 14.53 3.80 14.86; F99 12.89 7.02 15.03; F100 10.51 4.28 12.85; F101 11.01 1.89 15.33"}, {"state": "AlF₃(DME)", "formula": "AlC₄H₁₀O₂F₃", "other_starts_relaxed_by_dft_lie_higher_by_eV": [0.08], "bonded_neighbours_Å": {"Al1": "F3 1.67, F4 1.67, F2 1.68, O5 1.97, O9 2.21"}, "bader_charges_e": {"Al1": 2.62, "F2": -0.88, "F3": -0.88, "F4": -0.89, "O5": -1.21, "O9": -1.16}, "homo_lumo_gap_eV": {"r²SCAN+rVV10": 7.14, "HSE06-D3(BJ)": 7.69}, "positions_Å": "Al1 7.32 7.27 9.71; F2 6.70 6.33 8.46; F3 6.08 7.38 10.81; F4 8.80 6.63 10.16; O5 7.75 8.66 8.37; C6 7.18 8.71 7.05; C7 8.46 9.86 8.71; C8 9.08 9.61 10.06; O9 8.02 9.05 10.82; C10 8.38 8.76 12.17; H11 6.67 7.76 6.90; H12 6.48 9.54 6.99; H13 7.99 8.84 6.33; H14 7.74 10.69 8.75; H15 9.22 10.06 7.95; H16 9.91 8.90 10.00; H17 9.42 10.55 10.51; H18 9.22 8.06 12.20; H19 7.50 8.30 12.62; H20 8.63 9.69 12.69"}, {"state": "AlF₃", "formula": "AlF₃", "bonded_neighbours_Å": {"Al1": "F4 1.63, F3 1.63, F2 1.63"}, "bader_charges_e": {"Al1": 2.6, "F4": -0.87}}, {"state": "the surface without its Al atom and 3 F, with its other metal atoms free to change sites", "formula": "Al₄₇F₁₄₁", "other_starts_relaxed_by_dft_lie_higher_by_eV": [0.34, 0.46, 0.76, 0.89], "bonded_neighbours_Å": {"Al44": "F101 1.77, F100 1.78, F99 1.81, F91 1.90, F102 1.93, F142 1.97", "F102": "Al17 1.89, Al44 1.93", "F99": "Al44 1.81, Al15 1.90", "F100": "Al44 1.78, Al14 1.80", "F101": "Al44 1.77, Al35 1.84", "Al35": "F177 1.63, F175 1.81, F104 1.82, F178 1.83, F101 1.84", "Al16": "F136 1.76, F149 1.78, F105 1.80, F178 1.82, F104 1.82, F103 1.83", "Al33": "F171 1.63, F148 1.77, F147 1.80, F172 1.81, F166 1.89"}, "gap_eV": {"r²SCAN+rVV10": 6.68, "HSE06-D3(BJ)": 8.1}, "dipole_e_Å": 0.27}]}, "run_times": ["r²SCAN+rVV10 relaxation in our DFT code, with the learned potential PET-MAD choosing the steps, 14 runs (188 to 208 atoms): 57 to 461 s each on 16 vCPUs (AMD EPYC, AMD EPYC 9755, Intel Xeon, Intel Xeon 6975P-C).", "r²SCAN+rVV10 single point in our DFT code, with a search for lower electronic states, 14 runs (188 to 208 atoms): 75 to 232 s each on 16 vCPUs (AMD EPYC, AMD EPYC 9755, Intel Xeon, Intel Xeon 6975P-C).", "search for low forms with the learned potential PET-MAD and D3(BJ), 3 runs (188 to 208 atoms): 4,120 to 8,092 s each on 16 vCPUs (AMD EPYC).", "search for low forms with the learned potential PET-MAD and D3(BJ), 3 runs (188 to 192 atoms): 2,976 to 3,801 s each on 32 vCPUs (AMD EPYC).", "rev-vdW-DF2 single point in our DFT code, with a search for lower electronic states, 4 runs (188 to 208 atoms): 57 to 180 s each on 16 vCPUs (AMD EPYC, AMD EPYC 9755).", "RPBE single point in our DFT code, with a search for lower electronic states, 4 runs (188 to 208 atoms): 40 to 205 s each on 16 vCPUs (AMD EPYC, AMD EPYC 9755, Intel Xeon 6975P-C).", "HSE06-D3(BJ) single point in our DFT code, with a search for lower electronic states, 2 runs (188 to 192 atoms): 16 to 24 s each on one H200.", "ωB97M-V single point in our DFT code, with a search for lower electronic states, 2 runs (188 to 192 atoms): 45 to 52 s each on one H200.", "HSE06-D3(BJ) single point in our DFT code, with a search for lower electronic states, 2 runs (188 to 208 atoms): 25 to 29 s each on one H100.", "ωB97M-V single point in our DFT code, with a search for lower electronic states, 2 runs (188 to 208 atoms): 46 to 57 s each on one H100.", "search for a molecule's low forms with the learned potential OrbMol-v2, 3 runs (4 to 20 atoms): 21 to 85 s each on 8 vCPUs (AMD EPYC, Intel Xeon).", "r²SCAN+rVV10 relaxation of a molecule in our DFT code, with the learned potential OrbMol-v2 choosing the steps, 4 runs (4 to 20 atoms): 13 to 62 s each on 16 vCPUs (AMD EPYC, Intel Xeon).", "r²SCAN+rVV10 single point of a molecule in our DFT code, with a search for lower electronic states, 2 runs (4 to 16 atoms): 29 to 47 s each on 8 vCPUs (AMD EPYC).", "rev-vdW-DF2 single point of a molecule in our DFT code, with a search for lower electronic states, 2 runs (4 to 16 atoms): 18 to 30 s each on 8 vCPUs (AMD EPYC).", "RPBE single point of a molecule in our DFT code, with a search for lower electronic states, 2 runs (4 to 16 atoms): 10 to 15 s each on 8 vCPUs (AMD EPYC).", "HSE06-D3(BJ) single point of a molecule in our DFT code, with a search for lower electronic states (16 atoms): 13 s on one H200.", "ωB97M-V single point of a molecule in our DFT code, with a search for lower electronic states (16 atoms): 20 s on one H200.", "r²SCAN+rVV10 single point of a molecule in our DFT code, with a search for lower electronic states, 2 runs (20 atoms): 59 to 64 s each on 16 vCPUs (Intel Xeon).", "rev-vdW-DF2 single point of a molecule in our DFT code, with a search for lower electronic states (20 atoms): 37 s on 16 vCPUs (AMD EPYC).", "RPBE single point of a molecule in our DFT code, with a search for lower electronic states (20 atoms): 27 s on 16 vCPUs (Intel Xeon Platinum 8488C).", "HSE06-D3(BJ) single point of a molecule in our DFT code, with a search for lower electronic states (20 atoms): 11 s on one H100.", "ωB97M-V single point of a molecule in our DFT code, with a search for lower electronic states (20 atoms): 18 s on one H100.", "HSE06-D3(BJ) single point of a molecule in our DFT code, with a search for lower electronic states (4 atoms): 20 s on 8 vCPUs (AMD EPYC).", "ωB97M-V single point of a molecule in our DFT code, with a search for lower electronic states (4 atoms): 63 s on 8 vCPUs (AMD EPYC).", "r²SCAN+rVV10 single point of the bulk crystal in our DFT code, with a search for lower electronic states (8 atoms): 4 s on 16 vCPUs (AMD EPYC).", "rev-vdW-DF2 single point of the bulk crystal in our DFT code, with a search for lower electronic states (8 atoms): 4 s on 16 vCPUs (AMD EPYC).", "RPBE single point of the bulk crystal in our DFT code, with a search for lower electronic states (8 atoms): 3 s on 16 vCPUs (AMD EPYC).", "HSE06-D3(BJ) single point of the bulk crystal in our DFT code, with a search for lower electronic states (8 atoms): 42 s on 16 vCPUs (AMD EPYC).", "ωB97M-V single point of the bulk crystal in our DFT code, with a search for lower electronic states (8 atoms): 23 s on one H200."]}